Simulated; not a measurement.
{"formula": "Ba3Pd4Cu4", "space_group": "I-43m", "property": "optical response and colour of a metal", "method": {"name": "r²SCAN", "program": "dft", "known_error": "In our tests on 21 metals, its reflectance near 633 nm missed the measured one by 4 percentage points in the median, but by 19 to 28 in copper, TiN and AuAl₂, and in an earlier test by 38 in VN."}, "notes": ["The spectrum is that of independent particles, without local fields or spin–orbit coupling. The free electrons' damping isn't calculated, but taken as 0.1 eV. The transitions between bands are smeared by 0.1 eV, and their lifetimes, which would smooth peaks and dips, are left out.", "A reflectance is a flat surface's at normal incidence, and the colour is that of its mirror reflection in daylight. They and ε are means over polarisations. The film is free-standing and has that mean ε, and the sunlight is AM1.5G. The sphere is far smaller than the wavelength, and a value for a range is a mean over photon energy.", "r²SCAN puts the filled d bands of Cu too high, so any transitions from them begin too low, in a true metal by some tenths of an eV."], "caution": "Some of these results are doubtful; see the notes after them.", "structure": {"cell": {"a": 7.876}, "sites": [["Ba", "6b", 0, 0.5, 0.5], ["Pd", "8c", 0.1265, 0.1265, 0.1265], ["Cu", "8c", 0.309, 0.309, 0.309]], "relaxed_in": "r²SCAN", "starting_structure": "a calculated one from the Alexandria database"}, "values": {"unscreened_plasma_energy_of_free_electrons_eV": null, "lowest_plasmon_eV": null, "interband_onset_eV": null, "reflectance_percent": {"450 nm": 48, "550 nm": 51, "633 nm": 58, "650 nm": 58}, "permittivity_at_633_nm": {"ε1": -3.5, "ε2": 21}, "interband_ε2": {"0.5 eV": 12, "0.75 eV": 23, "1 eV": 33, "1.25 eV": 34, "1.5 eV": 29, "2 eV": 20, "3 eV": 11, "5 eV": 4.7}, "plasmonic_quality_−ε1/ε2_at_633_nm": 0.17, "colour_CIELAB": {"L*": 78, "a*": 4, "b*": 4, "C*": 6}, "sunlight_absorbed_by_an_opaque_piece_percent": 45, "daylight_through_a_10_nm_film_percent": 29, "absorption_of_a_small_sphere_in_water_um2_per_um3": {"400 to 700 nm": 19, "700 to 1350 nm": 4.0}, "mean_interband_ε2_from_800_to_2500_nm": 28}, "ground_state": {"method": "r²SCAN", "program": "dft", "energy_above_hull_meV_per_atom": 95, "magnetic_order": "none"}, "notes_on_the_results": {"notes": ["In this method it is a semimetal, whose few free carriers depend on how the Fermi level is smeared. Their plasma energy comes out about 1.5 eV, which is too rough to count as a value, and the plasmon gets none either.", "Up to 8 eV, the mean ε₂ of the transitions between bands has a local peak of 33 at 1.2 eV. It is already over 1 at 0.3 eV, the lowest energy that is looked at, so no onset is given.", "The absorption of a small sphere of it in water has no strong, clear peak between 0.5 and 5 eV, but rises to 87 μm² per μm³ by 5 eV. The sphere's plasmon needs ε₁ near −3.5 and a small ε₂."]}, "run_times": {"this_property": ["r²SCAN single point with independent-particle optics (11 atoms, 7×7×7 k-mesh, 194 bands, k·p interpolation between the k-points): 1.7 min on 4 vCPUs (Intel Xeon)."]}}